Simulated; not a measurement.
{"formula": "Cu2HgSiTe2S2", "space_group": "C2", "property": "point defect", "of": {"defect": "Eu on Hg's site"}, "method": {"name": "HSE06 supercell at one k-point, with the atoms held where r²SCAN left them after a search in PBEsol, and corrected for its size", "program": "VASP 6.6.1, with our DFT code for the band gap and the permittivities, and pydefect 0.10.1 for the correction", "known_error": "Levels of a 4f shell weren't checked against measurement, but in r²SCAN Eu's lay 1.1 and 2.9 eV nearer the valence band, in two crystals, than an empirical model of spectra puts them."}, "notes": ["Charges from +3 to −1 were calculated, in a supercell of 48 atoms whose images lie 10.8 Å apart. There, at one mean-value k-point, away from Γ, VASP relaxed 20 defect structures with PBEsol, and then, with r²SCAN, the best at each charge that the defect held. A relaxation stops, often at its first step in the second functional, once it is predicted to gain under 4 meV more in the first or 8 meV in the second, and that gain is counted. One that runs out of steps may have up to 50 meV left. The size correction (after Kumagai and Oba) uses a static permittivity of 12.1 to 15.4 by axis, from our DFT code's perturbation theory with r²SCAN. That functional gives this crystal a direct gap of only 0.39 eV, so the permittivity is a rough one, from a coarse k-mesh that avoids the points of high symmetry.", "Each charge's spin was set by Hund's rule.", "The remaining notes are on the crystal's structure and ground state.", "r²SCAN puts Cu's and Ag's filled d levels too high, so such a compound's gap is typically 0.6 to 1.1 eV too narrow, and can close."], "caution": "Some of these results are doubtful; see the notes after them.", "values": {"stable_charges": null, "transition_levels": null}, "structure": {"cell": {"a": 12.314, "b": 5.816, "c": 5.8, "beta": 116.01}, "sites": [["Cu", "4c", 0.2499, 0, 0.3033], ["Hg", "2a", 0, 0.5007, 0], ["Si", "2b", 0, 0.0482, 0.5], ["Te", "4c", 0.1412, 0.7927, 0.861], ["S", "4c", 0.1261, 0.2376, 0.4032]], "relaxed_in": "r²SCAN", "starting_structure": "a calculated one from the Open Quantum Materials Database"}, "ground_state": {"method": "r²SCAN", "program": "our DFT code", "energy_above_hull_meV_per_atom": 76, "magnetic_order": "none"}, "notes_on_the_results": {"notes": ["VASP then ran HSE06 on two of the defect's structures and on the perfect cell, with the atoms held. Those are the states that were stable in r²SCAN or might become so, with any other spin that lay lowest in PBEsol but that neither of the two could hold, and the hybrid hasn't tested any other charge. The valence-band top is the perfect cell's highest level, moved by r²SCAN's step from its k-point to the true top, and the gap of 1.0 eV is HSE06's by our DFT code. These values leave out spin–orbit coupling, which narrows the ground state's gap by 0.04 eV.", "Its levels in HSE06 aren't settled, since not every run finished soundly.", "Counting from the valence-band top, the study from r²SCAN's energies, in the same gap, has no level in the gap.", "These further numbers aren't settled. HSE06 has only a state at a charge of 0, and so no level."]}, "run_times": {"this_property": ["Our DFT code, r²SCAN single point (8 atoms, 48 k-points): 9 s on 4 vCPUs (AMD EPYC).", "Our DFT code, HSE06 single point with band energies (8 atoms, 75 k-points, bands at 2 k-points): 3.2 min on 16 vCPUs (Intel Xeon).", "Our DFT code, r²SCAN single point with band energies (8 atoms, 5×5×5 k-mesh, bands at 4 k-points): 17 s on 4 vCPUs (AMD EPYC).", "Our DFT code, r²SCAN DFPT permittivity and Born charges with their ground state (8 atoms, 50 k-points): 2.5 min on 16 vCPUs (AMD EPYC).", "Our DFT code, r²SCAN DFPT Γ-point phonons with their ground state (8 atoms, 50 k-points): 13 min on 16 vCPUs (Intel Xeon).", "pydefect, finite-size charge corrections, 19 runs: 2 to 3 s each on 4 vCPUs (AMD EPYC), summing to 45 s.", "Its runs, timed or not, include those on the perfect crystal, and the semilocal search for the defect's structures."]}}